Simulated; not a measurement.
{"formula": "BaH2S8", "space_group": "P-1", "property": "relaxed structure and formation energy", "method": {"name": "r²SCAN+rVV10", "program": "dft", "known_error": "On layered crystals in our tests, it missed measured formation enthalpies by 0.08 eV per atom and volumes by 1.9% on average. Its competing phases and elements may have used any of our builds. Put on one zero, their energies agreed within 0.13 meV per atom in nine of ten, but about one magnetic run in fifty ended in another state."}, "notes": ["A learned potential took the relaxation's first steps, and DFT finished it. No distortion of lower symmetry was looked for, except any that an order of spins or orbitals brings, so the crystal may be unstable against one.", "The hull is built from a list of measured and predicted phases of these elements, in the same method. Most of those were relaxed by a learned potential and then loosely by DFT, which in a few left the potential's cell as it was.", "A label such as S1 counts that element's sites, in the structure's order.", "The formation energy is relative to bcc Ba, H₂ molecules and orthorhombic S₈.", "Our list of phases has no other structure of this formula, so none was compared.", "The gap in r²SCAN+rVV10 is typically 20 to 30% too narrow, by our tests."], "structure": {"cell": {"a": 4.609, "b": 5.242, "c": 10.997, "alpha": 84.07, "beta": 80.76, "gamma": 74.1}, "sites": [["Ba", "1a", 0, 0, 0], ["H", "2i", 0.061, 0.9076, 0.6952], ["S", "2i", 0.163, 0.1583, 0.3506], ["S", "2i", 0.2424, 0.3253, 0.7429], ["S", "2i", 0.3988, 0.7729, 0.3963], ["S", "2i", 0.3969, 0.4011, 0.8985]], "relaxed_in": "r²SCAN+rVV10", "before_relaxation": {"source": "a calculated one from the Alexandria database", "space_group": "P-1", "cell": {"a": 4.907, "b": 5.292, "c": 11.71, "alpha": 85.54, "beta": 80.11, "gamma": 71.82}, "sites": [["Ba", "1a", 0, 0, 0], ["H", "2i", 0.0762, 0.9108, 0.7006], ["S", "2i", 0.1289, 0.1663, 0.3401], ["S", "2i", 0.268, 0.3081, 0.7594], ["S", "2i", 0.3885, 0.7852, 0.3748], ["S", "2i", 0.3959, 0.3838, 0.9104]]}}, "values": {"formation_energy_eV_per_atom": -0.452, "energy_above_hull_meV_per_atom": 76, "cohesive_energy_eV_per_atom": 3.32, "band_gap_eV": 2.17, "gap_is_direct": false, "least_direct_gap_eV": 2.35, "density_g_per_cm3": 2.61, "volume_Å3_per_atom": 22.88, "magnetic_order": "none", "dimensions_of_bonding": 2, "is_polar": false, "nearest_neighbours_Å": {"H–S": 1.36, "S–S": 2.06, "Ba–S": 3.16}, "neighbours": {"Ba": "8 S at 3.16 to 3.37 Å", "H": "1 S at 1.36 Å, facing 1 S at 2.67 Å (S–H···S 142°)", "S1": "1 H at 1.36 Å and 1 S at 2.07 Å", "S2": "2 S at 2.06 and 2.07 Å (110° apart) and 1 Ba at 3.34 Å", "S3": "2 S at 2.06 and 2.07 Å (106° apart)", "S4": "1 S at 2.07 Å and 3 Ba (1 at 3.16, 1 at 3.27 and 1 at 3.37 Å)"}, "lowest_mixture_of_other_formulas": [{"formula": "BaS3", "space_group": "P-42_1m", "share_of_atoms": 0.364, "formation_energy_eV_per_atom": -1.321, "structure_is_from": "the Materials Project"}, {"formula": "S", "share_of_atoms": 0.364}, {"formula": "H2S", "space_group": "Pbcm", "share_of_atoms": 0.273, "formation_energy_eV_per_atom": -0.175, "structure_is_from": "the Materials Project"}], "energy_above_that_mixture_meV_per_atom": 76}, "notes_on_the_results": {"notes": ["Through its 8 S, Ba shares edges with 6 Ba.", "The strongest bonds, judged by their lengths, form layers, and the shortest contact between those is H–S at 3.46 Å. Between atoms other than H it is S–S at 3.46 Å.", "No moments survive from a start with parallel spins.", "The band gap is indirect, from a point near k = (0.25, 0.29, 0.38) to a point near k = (−0.03, 0.16, 0.41). The least direct gap lies at a point near k = (0.11, 0.17, 0.3). Here k is in the reciprocal axes of the conventional cell."]}, "run_times": {"relaxation_and_ground_state": ["The learned potential PET-MAD, first guess at the structure, which DFT may not use (11 atoms): 14 s on 4 vCPUs (AMD EPYC).", "r²SCAN+rVV10 single point (11 atoms, 40 k-points, spin-polarised): 7 s on 16 vCPUs (Intel Xeon).", "r²SCAN+rVV10 relaxation, 2 runs (11 atoms): 11 s (160 k-points, 2 steps) and 16 s (40 k-points, 13 steps) on 16 vCPUs (Intel Xeon).", "r²SCAN+rVV10 single point with band energies, 3 runs (11 atoms, 40 k-points): from 5 s (bands at 45 k-points) to 12 s (bands at 159 k-points) on 16 vCPUs (Intel Xeon), summing to 25 s.", "Together these used 17 vCPU-minutes."]}}